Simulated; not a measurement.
{"formula": "GaVO4", "space_group": "Cmcm", "property": "point defect", "of": {"defect": "Ga on V's site"}, "method": {"name": "r²SCAN supercell at one k-point, searched from several starting structures in PBEsol, relaxed in VASP, given its energies by single points in our DFT code, corrected for its size, and set against HSE06's band edges", "program": "VASP 6.6.1 for the supercells' structures, with our DFT code for their energies, our DFT code for the band edges and the permittivity, and pydefect 0.10.1 for the correction", "known_error": "This sort of defect wasn't checked systematically, but donors' levels deeper than 0.1 eV were 0.4 eV from measured ones on average, and anion vacancies' 0.6 eV; formation energies were 0.5 eV off for Schottky and Frenkel pairs, nearly all in halides, and a like calculation of neutral oxygen vacancies was 0.8 eV off. All those tests but the oxygen vacancies' had VASP's energies for the supercells, and not our DFT code's. The cells weren't relaxed again in our DFT code, which would usually change the energies only slightly. A capture's relaxation and emission peak are more sensitive to that."}, "notes": ["Charges from +2 to −2 were calculated, in a supercell of 96 atoms whose images lie 11.2 Å apart. There, at one mean-value k-point, away from Γ, VASP relaxed 16 defect structures with PBEsol, and then, with r²SCAN, the best at each charge that the defect held. A relaxation stops, often at its first step in the second functional, once it is predicted to gain under 4 meV more in the first or 8 meV in the second, and that gain is counted. One that runs out of steps may have up to 50 meV left. The size correction (after Kumagai and Oba) uses a static permittivity of 8.9 to 12.8 by axis.", "The remaining notes are on the crystal's structure and ground state.", "In our tests on thirteen oxides of pentavalent V, the gap in r²SCAN was from 13% narrower than the measured one to 30% wider, and more often wider."], "caution": "Some of these results are doubtful; see the notes after them.", "structure": {"cell": {"a": 5.576, "b": 8.194, "c": 6.017}, "sites": [["Ga", "4a", 0, 0, 0], ["V", "4c", 0, 0.3579, 0.25], ["O", "8f", 0, 0.238, 0.0297], ["O", "8g", 0.2338, 0.9794, 0.25]], "relaxed_in": "r²SCAN", "starting_structure": "a calculated one from the Alexandria database"}, "values": {"host_band_gap_eV": 4.76, "stable_charges": null, "transition_levels": [{"charges": "+1/0", "above_valence_band_eV": null, "below_conduction_band_eV": null}, {"charges": "0/-1", "above_valence_band_eV": null, "below_conduction_band_eV": null}, {"charges": "-1/-2", "above_valence_band_eV": 2.43, "below_conduction_band_eV": 2.33}], "formation_energy_with_fermi_level_at_valence_band_top_eV": {"+1": 1.35, "0": null, "-1": 5.96, "-2": 8.39}, "formation_energy_with_fermi_level_in_mid_gap_eV": null, "growth_for_these_energies": {"favours_the_defect": "most", "chemical_potentials_from_elements_at_0_K_eV": {"Ga": -3.57, "V": -6.02}, "in_equilibrium_with": ["O₂ gas at 1000 K and 1 bar", "solid Ga₂O₃ from the Materials Project"]}, "opposite_growth": {"chemical_potentials_from_elements_at_0_K_eV": {"Ga": -2.67, "V": -4.53}, "in_equilibrium_with": ["solid Ga₂O₃ from the Materials Project", "solid V₆O₁₃ from the Materials Project"], "adds_to_formation_energy_eV": 0.59}, "unpaired_electrons": {"+1": 1, "0": 0, "-1": 1, "-2": 0}, "capture_of_a_carrier": {"charge_before": -2, "captures": "hole", "zero_phonon_line_eV": 2.43, "relaxation_energy_eV": 0.59, "mean_phonon_energy_meV": 63, "huang_rhys_factor": null, "classical_barrier_to_nonradiative_capture_eV": null, "emission_peak_if_radiative_eV": 1.84, "emission_width_at_300_K_eV": 0.5}}, "ground_state": {"method": "r²SCAN", "program": "our DFT code", "energy_above_hull_meV_per_atom": 0, "magnetic_order": "none"}, "notes_on_the_results": {"notes": ["Aligned by the mean electrostatic potential, HSE06's valence-band top lies 0.72 eV below r²SCAN's, and its conduction-band bottom 0.52 eV above r²SCAN's, whose gap is 3.52 eV with the supercell's settings. Unless it is said below, a deep level stays put while those edges move, so its depth changes by that edge's shift.", "The formation energies and levels are from single points in our DFT code with r²SCAN, at the same k-point, on the structures that VASP relaxed: the perfect cell's and the defect's at charges of +2, +1, 0, −1 and −2. The elements' energies are our DFT code's too, as the chemical potentials are. The structures, the spins, the orbitals that decide which states count and the relaxation that follows a capture are VASP's. So are r²SCAN's own gap and band edges above, and the energy by which the perfect crystal traps a carrier, which therefore compares only roughly with the energies here.", "At a charge of −2, it has 4 O at 1.79 to 1.90 Å, where V had 4 O at 1.65 to 1.79 Å. At a charge of −1, with one unpaired electron and 82% of the atoms' spin on two O, it has 4 O at 1.82 to 1.85 Å, where V had 4 O at 1.65 to 1.79 Å. At a charge of +1, with one unpaired electron and 95% of the atoms' spin on two O, it has 4 O at 1.80 to 1.93 Å, where V had 4 O at 1.65 to 1.79 Å (of which 2 O are now 3.24 Å away), and lies 2.1 Å off the site.", "At a charge of 0 it or the atoms near it can rearrange, but the best such structure that was found misses being stable by 0.23 eV where it comes nearest: it has 4 O at 1.75 to 1.89 Å, where V had 4 O at 1.65 to 1.79 Å, and lies 0.5 Å off the site.", "At a charge of −2 the defect can capture a hole from the valence-band top, which frees 2.43 eV. The atoms then move, by 1.6 amu^½ Å in mass-weighted distance, and give 0.59 eV to phonons, so the emission peaks at 1.84 eV. Of that relaxation, 0.25 eV is the correction for the cell's size, mostly for the ions' polarisation beyond it. The motion and its forces are only those within the cell. By the forces that set off that motion, the phonons' mean energy is 63 meV. That makes the band 0.45 eV wide at half its height in the cold, and 0.50 eV at 300 K. The classical barrier to capture and the Huang–Rhys factor are too sensitive to the small forces that were left on the initial structure to be given. Any error in HSE06's gap passes into these energies. Stiff modes rule the phonons' mean energy, so a Huang–Rhys factor made from it would be a lower bound. The hole is taken from its band's edge, though by this method it first traps itself in this crystal, by 0.16 eV, which would lower the zero-phonon line by as much. In our tests in GaN, this method's emission peaks were 0.15 to 0.9 eV too low.", "The closed shell at a charge of 0 came out unstable beside a stable open one, from whose structure it wasn't started. So a lower form or spin of it may have been missed, and its energy and levels aren't settled. That charge may be the lowest in mid-gap, so the energy there isn't settled.", "These numbers aren't settled, and are only for information. The charges that came out stable are +1, −1 and −2. With the Fermi level at the valence-band top, the formation energy came out at 2.73 eV at a charge of +2 and 3.88 eV at 0. Counted from the valence-band top, the runs put the level (+1/−1) at 2.30 eV. In mid-gap the formation energy came out at 3.58 eV.", "O₂ is taken as no richer than at 1000 K and 1 bar, and all else is at 0 K. With the Fermi level less than 0.57 eV below the conduction-band bottom its energy is below zero, so it would form until it had pushed the Fermi level back.", "At a charge of +1 it has moved so far that it is really an interstitial beside a vacancy. Only the nearest neighbours are listed, so longer bonds may be left out. In such a compound of V, HSE06's gap may be too wide as well as too narrow, and the levels' depths err with it. The edges' error also passes into the formation energies of charged states, and of those with a shallow or localised carrier."]}, "run_times": {"this_property": ["Our DFT code, r²SCAN single point, 7 runs: from 12 s (12 atoms, 60 k-points) to 7.6 min (96 atoms, 1 k-point, spin-polarised, charged cell) on 4 vCPUs (Intel Xeon), summing to 12 min.", "Our DFT code, HSE06 single point with band energies (12 atoms, 45 k-points, bands at 3 k-points): 28 s on 16 vCPUs (AMD EPYC).", "Our DFT code, r²SCAN single point with band energies (12 atoms, 180 k-points, bands at 4 k-points): 15 s on 4 vCPUs (Intel Xeon).", "Our DFT code, r²SCAN DFPT Γ-point phonons, permittivity and Born charges with their ground state (12 atoms, 60 k-points, further k-points of its own for the field's response): 12 s on 16 vCPUs (AMD EPYC).", "pydefect, finite-size charge corrections, 18 runs: 2 to 4 s each on 4 vCPUs (AMD EPYC), summing to 48 s.", "Its runs, timed or not, include those on the perfect crystal, and any on an element, but not those behind its hull of competing phases."]}}